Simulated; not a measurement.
{"formula": "LaAlSn", "space_group": "I4_1md", "property": "pair of antisites", "of": {"defect": "Al and Sn on each other's sites", "charge": 0}, "method": {"name": "r²SCAN supercell, relaxed in a fixed cell", "program": "dft", "known_error": "It wasn't checked against measurement; in our tests larger cells changed it by up to 0.52 eV, and may change it by more where the two atoms aren't neighbours or leave their sites."}, "notes": ["Two nearby atoms of unlike elements, from among Al, La and Sn, were exchanged in a supercell of 54 atoms that repeats every 12.4 Å, and all atoms were relaxed in the fixed cell.", "The values leave out spin–orbit coupling."], "caution": "The crystal's structure or ground state is in some doubt; see the notes after the results.", "values": {"energy_to_exchange_two_nearby_atoms_eV": 0.41}, "structure": {"cell": {"a": 4.543, "c": 15.708}, "sites": [["La", "4a", 0, 0, 0], ["Al", "4a", 0, 0, 0.4163], ["Sn", "4a", 0, 0, 0.5823]], "relaxed_in": "r²SCAN", "starting_structure": "a calculated one from the Alexandria database"}, "ground_state": {"method": "r²SCAN", "program": "dft", "energy_above_hull_meV_per_atom": 0, "magnetic_order": "none"}, "notes_on_the_results": {"notes": ["The cheapest pair that stays exchanged is Al–Sn (2.63 Å), whose exchange takes 0.41 eV.", "The mean distance to the atoms that were nearest to each site goes from 2.62 to 2.75 Å with Sn on Al's site (2 Sn and 1 Al, which end at 2.62 to 2.83 Å) and from 2.62 to 2.54 Å with Al on Sn's site (1 Sn and 2 Al).", "The swap is set against the supercell relaxed without it, which lies 0.06 eV under the undistorted crystal. A learned potential (PET-OMat) gave DFT its first guesses. It finds the crystal itself ready to distort, as DFT does, so it didn't look for other minima, and one may be lower. Also relaxed: Al–Sn (2.61 Å), 0.04 eV higher; Al–La (5.71 Å), 3.66 eV higher. Al–La (3.46 Å) and La–Sn (3.48 Å) don't count, since on relaxing one of the two atoms goes back to its own site. Further pairs were relaxed only with that potential, which puts La–Sn (3.46 Å) and Al–La (6.54 Å) higher, though it can misrank them.", "The remaining notes are on the crystal's structure and ground state.", "The ground state's bands, in r²SCAN, touch or overlap only slightly, and that functional can close a real gap."]}, "run_times": {"this_property": ["The learned potential PET-OMat, relaxations of a supercell with an antisite pair, 2 runs (54 atoms): 97 s (2 defect positions) and 1.9 min (5 defect positions) on 16 vCPUs (AMD EPYC).", "r²SCAN relaxation in a fixed cell, 7 runs (54 atoms, 16 k-points): from 34 s (4 steps) to 2.2 min (14 steps) on 16 vCPUs, summing to 9.2 min.", "r²SCAN single point, 2 runs (6 atoms): 4 s (144 k-points) and 36 s (1,125 k-points) on 4 vCPUs.", "r²SCAN single point, 5 runs (54 atoms, 5×5×5 k-mesh): 2.2 to 4.6 min each on 16 vCPUs, summing to 18 min.", "Together these used 8.1 vCPU-hours.", "Its runs, timed or not, include those on the perfect crystal."]}}